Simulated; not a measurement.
{"formula": "La2Au4Zn3Ge", "space_group": "P-4m2", "property": "Mössbauer parameters", "of": {"nucleus": "197Au"}, "method": {"name": "r²SCAN", "program": "dft", "known_error": "Those of linear gold(I) were 11 to 38% too small, and those of square-planar gold(III) up to 1.9 mm/s off, most of all where the measured one is near zero."}, "notes": ["Spin–orbit coupling is left out, which can move the gradients at and beside Au. In our tests it moved some heavy elements' by next to nothing, and Bi's in Bi₂Se₃ by over half.", "The line was fitted to shifts from −1.47 to +2.45 mm/s, so one outside that range may be further off."], "values": {"sites": {"Au1": {"isomer_shift_mm_per_s": null, "quadrupole_splitting_mm_per_s": 0.74, "Vzz_1e21_V_per_m2": 6.97, "asymmetry": 0, "Vzz_axis": "along c"}, "Au2": {"isomer_shift_mm_per_s": null, "quadrupole_splitting_mm_per_s": 0.98, "Vzz_1e21_V_per_m2": 9.24, "asymmetry": 0, "Vzz_axis": "along c"}, "Au3": {"isomer_shift_mm_per_s": null, "quadrupole_splitting_mm_per_s": 0.79, "Vzz_1e21_V_per_m2": 7.39, "asymmetry": 0.11, "Vzz_axis": "at right angles to c"}}}, "structure": {"cell": {"a": 4.498, "c": 10.235}, "sites": [["La", "2g", 0, 0.5, 0.2519], ["Au", "1a", 0, 0, 0], ["Au", "1b", 0.5, 0.5, 0], ["Au", "2g", 0, 0.5, 0.6289], ["Zn", "1c", 0.5, 0.5, 0.5], ["Zn", "2g", 0, 0.5, 0.8748], ["Ge", "1d", 0, 0, 0.5]], "relaxed_in": "r²SCAN", "starting_structure": "a calculated one from the Alexandria database"}, "ground_state": {"method": "r²SCAN", "program": "dft", "energy_above_hull_meV_per_atom": 56, "magnetic_order": "none"}, "notes_on_the_results": {"notes": ["The parameters are for atoms at rest. Velocities are for the γ ray of 77.3 keV. The splitting has the sign of eQVzz, for the ground level's tabulated quadrupole moment Q of +547 mb (Stone, IAEA, INDC(NDS)-0833, 2021). A site's number counts its element's sites in the structure's order.", "At Au1 the isomer shift comes out as +4.25 mm/s.", "At Au2 the isomer shift comes out as +4.23 mm/s.", "At Au3 the isomer shift comes out as +4.42 mm/s.", "By Löwdin's projections in the DFT code, Au1's d orbitals hold 9.73 electrons, and dxy + dx²−y² − (dxz + dyz)/2 − dz² is +0.02, with z along the axis of Vzz; Au2's d orbitals hold 9.73 electrons, and dxy + dx²−y² − (dxz + dyz)/2 − dz² is +0.02, with z along the axis of Vzz; Au3's d orbitals hold 9.61 electrons, and dxy + dx²−y² − (dxz + dyz)/2 − dz² is −0.02, with z along the axis of Vzz. These counts move charge from anions to cations, so they compare only between sites with like neighbours, and to about 0.03 electron. A positive imbalance makes Vzz more positive, but uneven p orbitals, which aren't counted, often outweigh it.", "The isomer shift is against a source in Pt, from the density at the nucleus by a straight line that is fitted to the measured shifts of 12 sites. It misses those by nearly a fifth of their range, so the shift isn't given as a value."]}, "run_times": {"this_property": ["r²SCAN single point with electric field gradients (10 atoms, 1,960 k-points): 3.4 min on 4 vCPUs (Intel Xeon).", "r²SCAN single point with electric field gradients on a coarser k-mesh as a check (10 atoms, 968 k-points): 3.0 min on 4 vCPUs (Intel Xeon).", "r²SCAN single point (10 atoms, 432 k-points): 58 s on 4 vCPUs (AMD EPYC).", "Together these used 29 vCPU-minutes."]}}